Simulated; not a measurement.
{"formula": "Cu2CdGeS4", "space_group": "Pmn2_1", "property": "band gap", "method": {"name": "HSE06, without phonons or spin–orbit coupling, but for the values that name the coupling", "program": "dft", "known_error": "In our tests on 80 compounds of Cu or Ag, HSE06 missed the measured gap by 0.35 eV on average, and was usually too narrow."}, "values": {"band_gap_eV": 1.68, "gap_type": "direct", "valence_top_at": "Γ", "conduction_bottom_at": "Γ", "least_direct_gap_eV": 1.68, "band_gap_with_spin_orbit_eV": 1.67}, "measured": ["The measured band gap is 2.05 eV, at 290 K, by optical absorption, on a single crystal, taken here to be of the form with space group Pmn2_1 (quoted by Berarma et al., Semiconductor Science and Technology, 2016).", "A measured gap includes the effects of vibrations and of spin–orbit coupling, which usually narrow it, and an optical one is lower again by the exciton's binding. Where the gap is indirect, a value that isn't said to be direct or indirect may be the lowest direct gap.", "Measured: band gap 2.05 eV (orthorhombic).", "Measured: band gap 2.05 eV (orthorhombic wurtzite-like, quoted from earlier experiment).", "Measured: band gap 2.04 eV (powder, external quantum efficiency edge)."], "structure": {"cell": {"a": 7.698, "b": 6.536, "c": 6.294}, "sites": [["Cu", "4b", 0.2492, 0.172, 0], ["Cd", "2a", 0, 0.3423, 0.4983], ["Ge", "2a", 0, 0.6776, 0.9958], ["S", "2a", 0, 0.3451, 0.9027], ["S", "2a", 0, 0.7047, 0.3523], ["S", "4b", 0.2304, 0.8449, 0.8629]], "relaxed_in": "r²SCAN", "starting_structure": "a measured one from the Crystallography Open Database"}, "ground_state": {"method": "r²SCAN", "program": "dft", "energy_above_hull_meV_per_atom": 0, "band_gap_eV": 0.81, "magnetic_order": "none"}, "notes_on_the_results": {"notes": ["The gap with spin–orbit coupling is HSE06's, less the 0.01 eV that the coupling takes from the gap in r²SCAN on this structure."]}, "run_times": {"this_property": ["HSE06 single point (16 atoms, 54 k-points): 3.1 min on 16 vCPUs (AMD EPYC).", "r²SCAN+SOC single point with band energies (16 atoms, 48 k-points, with a search for the band edges): 11 min on 16 vCPUs (AMD EPYC).", "Together these used 3.8 vCPU-hours.", "Of these, the runs added for a study of the band edges with spin–orbit coupling used 2.9 vCPU-hours."]}}